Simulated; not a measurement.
{"series": "Exchange of hydroxide, oxide or water for C₆H₅NO₂, to give Zr(IV) with 1 × picolinate, at a net charge of q", "what_changes": "the net charge q, by protons", "about": "These values are gathered from the members' own records, and the series may have further members that aren't given here. A pair of members is compared in the methods that have both. The methods disagree on it if two put it in opposite orders, each by more than any stated margin, and it's otherwise too close to tell if one is within that margin. Signs are counted likewise. A percentage is null where the mean size is within the margin. Agreement between methods doesn't show that they're right.", "quantities": [{"quantity": "log₁₀ K of exchange, with 12 outer waters", "methods_and_checks": ["Single points in def2-TZVPD and SMD water, with any CCSD(T) in a local approximation (DLPNO) and near its basis limit, on B3LYP-D4's structures and vibrations of the lowest forms that a learned potential proposed, at 25 °C. Any CCSD(T) has ωB97M-V's outer waters. All methods share their arrangements, which scatter by about 6 kJ/mol a solute, so small differences between members may be chance. We found too few measured constants of this sort to check it. As a rough guide, this is the check of our binding constants. Against 553 binding constants that were measured, or follow from measured constants, ωB97M-V's values with 12 outer waters were 2.5 powers of ten off on average (50% of their mean size), with a mean error of +1.8."], "members": [{"member": "q = +2", "note": "[Zr(OH)₂(H₂O)₆]²⁺ + C₆H₅NO₂ ⇌ [Zr(C₆H₄NO₂)(OH)(H₂O)₅]²⁺ + 2 H₂O.", "ωB97M-V": 4.3, "PBE0-D3(BJ)": 5.9, "r²SCAN-D4": 3.7}, {"member": "q = 0", "note": "[Zr(OH)₄(H₂O)₂] + C₆H₅NO₂ ⇌ [Zr(C₆H₄NO₂)(OH)₃(H₂O)] + 2 H₂O.", "ωB97M-V": 7.0, "PBE0-D3(BJ)": 8.1, "r²SCAN-D4": 5.9, "CCSD(T)": 8.2}], "agreement": {"margin": 0.5, "all methods": {"on_each_member's_sign": {"agree": 2, "disagree": 0}, "on_each_pair's_order": {"agree": 1, "disagree": 0}}, "PBE0-D3(BJ) against ωB97M-V": {"on_each_member's_sign": {"agree": 2, "disagree": 0}, "on_each_pair's_order": {"agree": 1, "disagree": 0}, "mean_difference": 1.35, "mean_absolute_difference_as_percent_of_the_mean_size": 23.9, "mean_absolute_difference_in_changes_between_members_as_percent_of_their_mean_size": 18.5}, "r²SCAN-D4 against ωB97M-V": {"on_each_member's_sign": {"agree": 2, "disagree": 0}, "on_each_pair's_order": {"agree": 1, "disagree": 0}, "mean_difference": -0.85, "mean_absolute_difference_as_percent_of_the_mean_size": 15.0, "mean_absolute_difference_in_changes_between_members_as_percent_of_their_mean_size": 18.5}}}, {"quantity": "log₁₀ K of exchange, with no outer waters", "methods_and_checks": ["Single points in def2-TZVPD and SMD water, with any CCSD(T) in a local approximation (DLPNO) and near its basis limit, on B3LYP-D4's structures and vibrations of the lowest forms that a learned potential proposed, at 25 °C. Each species' form was chosen by ωB97M-V, allowing for outer waters, and so needn't be its lowest without them, or in another method. We found too few measured constants of this sort to check it. As a rough guide, this is the check of our binding constants. Against 553 binding constants that were measured, or follow from measured constants, ωB97M-V's values with no outer waters were 9.3 powers of ten off on average (185% of their mean size), with a mean error of +9.3."], "members": [{"member": "q = +2", "note": "[Zr(OH)₂(H₂O)₆]²⁺ + C₆H₅NO₂ ⇌ [Zr(C₆H₄NO₂)(OH)(H₂O)₅]²⁺ + 2 H₂O.", "ωB97M-V": 5.8, "PBE0-D3(BJ)": 6.0, "r²SCAN-D4": 4.3, "LC-ωPBE-D3(BJ)": 6.6}, {"member": "q = 0", "note": "[Zr(OH)₄(H₂O)₂] + C₆H₅NO₂ ⇌ [Zr(C₆H₄NO₂)(OH)₃(H₂O)] + 2 H₂O.", "ωB97M-V": 9.5, "PBE0-D3(BJ)": 9.6, "r²SCAN-D4": 8.4, "LC-ωPBE-D3(BJ)": 10.1, "CCSD(T)": 10.6}], "agreement": {"margin": 0.5, "all methods": {"on_each_member's_sign": {"agree": 2, "disagree": 0}, "on_each_pair's_order": {"agree": 1, "disagree": 0}}, "PBE0-D3(BJ) against ωB97M-V": {"on_each_member's_sign": {"agree": 2, "disagree": 0}, "on_each_pair's_order": {"agree": 1, "disagree": 0}, "mean_difference": 0.15, "mean_absolute_difference_as_percent_of_the_mean_size": 2.0, "mean_absolute_difference_in_changes_between_members_as_percent_of_their_mean_size": 2.7}, "r²SCAN-D4 against ωB97M-V": {"on_each_member's_sign": {"agree": 2, "disagree": 0}, "on_each_pair's_order": {"agree": 1, "disagree": 0}, "mean_difference": -1.3, "mean_absolute_difference_as_percent_of_the_mean_size": 17.0, "mean_absolute_difference_in_changes_between_members_as_percent_of_their_mean_size": 10.8}, "LC-ωPBE-D3(BJ) against ωB97M-V": {"on_each_member's_sign": {"agree": 2, "disagree": 0}, "on_each_pair's_order": {"agree": 1, "disagree": 0}, "mean_difference": 0.7, "mean_absolute_difference_as_percent_of_the_mean_size": 9.2, "mean_absolute_difference_in_changes_between_members_as_percent_of_their_mean_size": 5.4}}}, {"quantity": "the product's shortest bond from the centre to that ligand, in Å", "methods_and_checks": ["B3LYP-D4 in C-PCM water, with no outer waters. Each species' form was chosen by ωB97M-V, allowing for outer waters, and so needn't be its lowest without them, or in another method."], "members": [{"member": "q = +2", "note": "In [Zr(C₆H₄NO₂)(OH)(H₂O)₅]²⁺.", "B3LYP-D4": 2.111}, {"member": "q = 0", "note": "In [Zr(C₆H₄NO₂)(OH)₃(H₂O)].", "B3LYP-D4": 2.166}]}]}